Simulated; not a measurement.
{"fragment": "Ta(CH3OH)N", "formula": "TaCH4NO", "face": "ε-TaN(10-11)", "about": "Part of a network of reactions for the thermal atomic layer deposition of TaN on itself. The slab was cut from the crystal at rev-vdW-DF2's lattice (a = 5.210, c = 2.913 Å), and is 9.2 Å thick, with its lowest 58% of atoms held and N outermost. In rev-vdW-DF2 it had the lowest surface energy of 12 endings with the film's own formula, of 4 low-index faces that aren't polar, each in its smallest cell. In rev-vdW-DF2's tests of this slab with Cl, CO and an adatom, a finer k-mesh than the energies' moved an energy of adsorption by up to 0.02 eV (0.7%), a wider cell (where the site was the same) by 0.006 eV (0.3%), and more held layers by 0.03 eV (1.1%), where the percentages are of those energies' mean size. Vibrations are taken on a rigid slab, so by the reduced mass the stretch of a bond to one of its N, other than H's, can be a quarter or more too low. The film is taken to be this form of the crystal, though it may grow in another, or be amorphous.", "method": "Plane-wave PAW DFT. rev-vdW-DF2 made the structures and vibrations, from starts that learned potentials proposed, and r²SCAN+rVV10, optB88-vdW and RPBE are single points on those structures. optB88-vdW is close kin to rev-vdW-DF2, so their agreement shows little, and RPBE has no dispersion, so it binds large fragments too weakly. A star marks what is adsorbed. Each fragment is alone in its cell on a clean face, where a film that grows is crowded and rough. Energies are electronic, with no zero-point energy unless they say so. The slab is Ta48N48, with its lowest 56 atoms held, in a cell of 1.12 nm² by 27.5 Å, with a dipole correction. Its k-mesh is 2×2 shifted for structures and 3×3 shifted for energies, which are extrapolated from a Gaussian smearing of 0.2 eV. Each energy had a search for lower electronic states. rev-vdW-DF2's also tested for a magnet, and the other methods have spin only where it found one. Free molecules and solids were relaxed in rev-vdW-DF2 too, in cells and meshes of their own, and each method has one cutoff for them and the slab. Atoms count as bonded within 1.22 times the sum of their covalent radii plus 0.1 Å, and hollows of different stacking aren't told apart. Wavenumbers are with the slab held still, so by the reduced mass the stretch of a bond to one of its atoms is too low, by up to about half where that atom is much the lighter.", "search": "The learned potential PET-MAD relaxed 112 starts, which were made by docking it at random sites. It then tried 64 changes to the lowest. Another learned potential relaxed 144 more starts. DFT relaxed 5 of the proposed structures.", "known_errors": ["Against 9 binding energies of H, O and small molecules on Ru, Rh and Ir, derived from measurements, the mean absolute error was 0.33 eV (29% of the mean size) in rev-vdW-DF2, 0.49 (43%) in r²SCAN+rVV10, 0.33 (29%) in optB88-vdW and 0.29 (25%) in RPBE. In rev-vdW-DF2, all of them were too strong. RPBE's error is mostly that of NH₃ and two alkanes, which it binds too weakly or not at all. In rev-vdW-DF2, 7 differences between them of over 0.2 eV (0.61 on average) were 25% off, and 100% had the right sign. So rev-vdW-DF2 missed our pass mark (0.2 eV and 25%, with differences under 50% off and 85% right in sign). Trends between faces are barely tested. No measured case had a halogen, a precursor or a large ligand, or was on Mo or a compound.", "In all 26 whole reactions that were checked against tabulated enthalpies (of metal halides, carbonyls and RuO₄), all four methods put the way from the gaseous precursor to the film too far uphill, by a mean 1.6 to 1.9 eV a molecule (47% to 57% of the mean size). Their spread doesn't show this error, and how it's shared among the steps is unknown.", "A random 75 early fragments were searched again, about three times as hard and from another seed. In rev-vdW-DF2 that found a state over 0.1 eV lower (3% of a mean formation energy) in 6 of them, by at most 0.8 eV. The larger ones among them had had about 50 to 65 starts on PET-MAD, where later ones have 112."], "first_starts_that_became_something_else_on_PET-MAD": {"Ta(CH3O)N* + H*": 12, "TaH(CH3O)N*": 1, "Ta(CH3O)(NH)*": 1}, "formation_energy_eV": {"reaction": "Ta(solid) + CH4(g) + H2O(g) + NH3(g) → Ta(CH3OH)N* + 2.5 H2(g)", "rev-vdW-DF2": -0.63, "r²SCAN+rVV10": -0.62, "optB88-vdW": -0.88, "RPBE": 0.45, "range": "1.33 eV, 206% of their mean size (0.26 eV without RPBE)", "signs": "differ, but only by RPBE's"}, "in_rev-vdW-DF2": {"bonded": "Ta to 1 N and 4 Ta; N to 2 Ta", "bonds_to_the_slab_Å": {"Ta1–N(s)": [2.18], "Ta1–Ta(s)": [2.67, 2.91, 3.13, 3.15], "N8–Ta(s)": [2.06, 2.22]}, "own_bonds_Å": {"C2–H3": 1.1, "C2–H4": 1.1, "C2–H5": 1.1, "Ta1–O6": 2.19, "C2–O6": 1.45, "O6–H7": 1.0, "Ta1–N8": 1.9}, "bader_charge_e": -0.41, "bader_charges_e": {"Ta1": 1.09, "C2": 0.44, "H3": 0.04, "H4": 0.03, "H5": 0.04, "O6": -1.13, "H7": 0.56, "N8": -1.48}, "work_function_eV": {"clean": 4.28, "with_it": 3.6}, "d_band_centre_of_the_bonded_atoms_when_clean_eV": 0.9, "largest_move_of_a_slab_atom_Å": 0.24, "wavenumbers_cm-1": "58 77 96 103 121 150 165 206 326 340 510 603 734 970 1049 1136 1281 1421 1432 1446 2939 3023 3059 3196", "poses_and_their_eV_above_it_on_the_structures_mesh": [["Ta to 1 N and 4 Ta; N to 2 Ta", 0.0], ["Ta to 1 N and 4 Ta; N to 2 Ta", 0.14], ["Ta to 2 N and 4 Ta; N to 1 Ta", 0.29], ["Ta to 2 N and 4 Ta; N to 1 Ta", 0.36], ["Ta to 2 N and 4 Ta; N to 2 Ta", 0.38]], "structure_Å": "Ta1 0.00 0.00 1.19; C2 2.53 1.15 2.95; H3 1.74 1.70 3.48; H4 2.99 1.80 2.20; H5 3.28 0.78 3.66; O6 1.89 0.02 2.30; H7 2.52 -0.47 1.71; N8 -1.36 1.28 0.86; Ta(s) 0.91 0.16 -1.32; Ta(s) -2.53 0.20 -0.69; Ta(s) -0.49 2.63 -0.43; Ta(s) -0.48 -2.32 -0.50; N(s) 1.29 -1.39 0.12"}, "run_times": ["a search for a fragment's poses with the learned potential PET-MAD (104 atoms): 708 s on 16 vCPUs (AMD EPYC).", "relaxations with a learned potential, and not DFT (104 atoms): 37 s on one shared H100.", "rev-vdW-DF2 relaxation of a slab, 6 runs (96 to 104 atoms): 72 to 991 s each on 16 vCPUs (AMD EPYC, Intel Xeon).", "rev-vdW-DF2 single point on a slab, with a search for lower electronic states, 3 runs (96 to 104 atoms): 88 to 1,249 s each on 16 vCPUs (AMD EPYC, Intel Xeon).", "r²SCAN+rVV10 single point on a slab, with a search for lower electronic states, 2 runs (96 to 104 atoms): 280 to 374 s each on 16 vCPUs (AMD EPYC).", "optB88-vdW single point on a slab, with a search for lower electronic states, 2 runs (96 to 104 atoms): 103 to 127 s each on 16 vCPUs (AMD EPYC, Intel Xeon).", "RPBE single point on a slab, with a search for lower electronic states, 2 runs (96 to 104 atoms): 103 to 123 s each on 16 vCPUs (AMD EPYC, Intel Xeon).", "rev-vdW-DF2 force constants of an adsorbate by finite differences in the DFT code, 2 runs (104 atoms): 954 to 1,137 s each on 16 vCPUs (AMD EPYC)."]}